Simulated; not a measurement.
{"formula": "KYHgCl6", "space_group": "P-31c", "property": "electric field gradients and quadrupole couplings", "method": {"name": "r²SCAN+rVV10", "program": "dft", "known_error": "These runs use's own PAW data, which differ from the ground state's."}, "notes": ["The gradients are for atoms at rest. Vzz is the tensor's principal value of largest size. A coupling is the size of eQVzz/h, for the isotope's tabulated quadrupole moment Q (Stone, IAEA, INDC(NDS)-0833, 2021).", "Spin–orbit coupling is left out, which can move the gradients at and beside Hg. In our tests it moved some heavy elements' by next to nothing, and Bi's in Bi₂Se₃ by over half.", "We haven't compared a gradient at Hg with measurement, so the known error doesn't cover it.", "The remaining notes are on the crystal's structure and ground state.", "The gap of a halide in r²SCAN+rVV10 is typically 25 to 35% too narrow, by our tests."], "caution": "Some of these results are doubtful; see the notes after them.", "values": {"sites": {"K": {"Vzz_1e21_V_per_m2": -0.079, "asymmetry": 0.0, "isotope": "39K", "quadrupole_coupling_size_MHz": 0.115, "highest_NQR_line_MHz": 0.057}, "Y": {"Vzz_1e21_V_per_m2": -0.02, "asymmetry": 0.0}, "Hg": {"Vzz_1e21_V_per_m2": 0.5, "asymmetry": 0.0, "Vzz_axis": "along c", "isotope": "201Hg", "quadrupole_coupling_size_MHz": 4.72, "highest_NQR_line_MHz": 2.36}, "Cl": {"Vzz_1e21_V_per_m2": 6.41, "asymmetry": 0.98, "isotope": "35Cl", "quadrupole_coupling_size_MHz": 12.7, "highest_NQR_line_MHz": 7.28}}}, "structure": {"cell": {"a": 6.885, "c": 13.142}, "sites": [["K", "2b", 0, 0, 0], ["Y", "2c", "1/3", "2/3", 0.25], ["Hg", "2d", "2/3", "1/3", 0.25], ["Cl", "12i", 0.004, 0.3709, 0.134]], "relaxed_in": "r²SCAN+rVV10", "starting_structure": "a calculated one from the Alexandria database"}, "ground_state": {"method": "r²SCAN+rVV10", "program": "dft", "energy_above_hull_meV_per_atom": 42, "magnetic_order": "none"}, "notes_on_the_results": {"notes": ["Where the asymmetry is near 1, Vzz's sign and axis say little."]}, "run_times": {"this_property": ["r²SCAN+rVV10 single point with electric field gradients (18 atoms, 75 k-points): 42 s on 4 vCPUs (Intel Xeon)."]}}